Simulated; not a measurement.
{"formula": "Sc2AgIn", "space_group": "P4/mmm", "property": "Bader charges", "method": {"name": "r²SCAN, with Bader's analysis of the density", "program": "our DFT code", "known_error": "In our tests on over 100 crystals, our DFT code's and VASP's mean charges of an element differed by 0.01 e in the median, and by about 0.3 e at most, in perchlorates, where our DFT code's match a calculation with all the electrons."}, "notes": ["A Bader charge is not an oxidation state: in a salt it's usually smaller, and in an alloy it also counts how the atoms share the space.", "Our own script averages the atoms' charges, and gives any maximum of the density on a bond between two like atoms of a non-metal or metalloid to those atoms.", "Electrons between the atoms, as in an electride, count as an atom's unless the density has a maximum there."], "caution": "The crystal's structure or ground state is in some doubt; see the notes after the results.", "structure": {"cell": {"a": 4.924, "c": 3.51}, "sites": [["Sc", "2e", 0, 0.5, 0.5], ["Ag", "1a", 0, 0, 0], ["In", "1c", 0.5, 0.5, 0]], "relaxed_in": "r²SCAN", "starting_structure": "a calculated one from the Open Quantum Materials Database"}, "values": {"mean_charges_e": {"Sc": 1.48, "Ag": -1.46, "In": -1.49}, "mean_basin_volumes_Å3": {"Sc": 12.7, "Ag": 28.5, "In": 31.2}}, "ground_state": {"method": "r²SCAN", "program": "our DFT code", "energy_above_hull_meV_per_atom": 22, "magnetic_order": "none"}, "notes_on_the_results": {"notes": ["The remaining notes are on the crystal's structure and ground state.", "Another structure of this formula, one from the Materials Project in space group Fm-3m, lies 21 meV per atom below the crystal."]}, "run_times": {"this_property": ["Our DFT code, r²SCAN single point with Bader charges (4 atoms, 2,400 k-points): 44 s on 4 vCPUs (Intel Xeon)."]}}